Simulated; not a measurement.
{"formula": "La3ScSb5", "space_group": "P6_3/mcm", "property": "Mössbauer parameters", "of": {"nucleus": "121Sb"}, "method": {"name": "r²SCAN+rVV10", "program": "dft", "known_error": "In our tests its isomer shifts missed 16 measured ones by 0.5 mm/s on average, and its quadrupole couplings missed 83 measured ones of various elements, three of them Sb's, by 10% in the median."}, "notes": ["The parameters are for atoms at rest. Velocities are for the γ ray of 37.13 keV. The coupling is eQVzz, for the ground level's tabulated quadrupole moment Q of −543 mb (Stone, IAEA, INDC(NDS)-0833, 2021). A site's number counts its element's sites in the structure's order.", "The isomer shift is against InSb, from the density at the nucleus by a straight line that is fitted to the measured shifts of 16 sites. In our tests that line put InSb itself at +0.47 mm/s, and not at zero. How well it ranks similar crystals hasn't been tested.", "Spin–orbit coupling is left out, which can move the gradients at and beside Sb. In our tests it moved some heavy elements' by next to nothing, and Bi's in Bi₂Se₃ by over half."], "caution": "Some of these results are doubtful; see the notes after them.", "values": {"sites": {"Sb1": {"isomer_shift_mm_per_s": -0.25, "quadrupole_coupling_mm_per_s": -15.88, "Vzz_1e21_V_per_m2": 36.2, "asymmetry": 0, "Vzz_axis": "along c (towards a neighbouring Sb)"}, "Sb2": {"isomer_shift_mm_per_s": 0.58, "quadrupole_coupling_mm_per_s": -1.99, "Vzz_1e21_V_per_m2": 4.55, "asymmetry": 0.08, "Vzz_axis": "along c"}}, "mean_isomer_shift_mm_per_s": 0.25}, "structure": {"cell": {"a": 9.616, "c": 6.398}, "sites": [["La", "6g", 0.3818, 0, 0.25], ["Sc", "2b", 0, 0, 0], ["Sb", "4d", "1/3", "2/3", 0], ["Sb", "6g", 0.7432, 0, 0.25]], "relaxed_in": "r²SCAN+rVV10", "starting_structure": "a guess, made by putting other elements into another crystal's structure, and relaxing or resizing it with learned potentials"}, "ground_state": {"method": "r²SCAN+rVV10", "program": "dft", "energy_above_hull_meV_per_atom": 0, "magnetic_order": "none"}, "notes_on_the_results": {"notes": ["At Sb2, a coarser mesh of k-points changes the quadrupole coupling by 0.15 mm/s.", "By Löwdin's projections, Sb1's valence shell holds 1.62 s and 3.55 p electrons, of which the p orbital along the axis of Vzz holds 0.96 electrons, and the two across it 1.30 each on average; Sb2's valence shell holds 1.58 s and 3.73 p electrons, of which the p orbital along the axis of Vzz holds 1.23 electrons, and the two across it 1.25 each on average. These counts move charge from anions to cations, so they compare only between sites with like neighbours, and to about 0.03 electron. In our tests such counts followed large changes of a gradient, but not always those of about 10%. In a few test crystals an s electron was worth about −19 mm/s of shift, and a p electron +1."]}, "run_times": {"this_property": ["r²SCAN+rVV10 single point with electric field gradients, 2 runs (18 atoms): 9 s (200 k-points) and 53 s (490 k-points) on 16 vCPUs.", "r²SCAN+rVV10 single point (18 atoms, 216 k-points): 14 s on 16 vCPUs (AMD EPYC).", "Together these used 20 vCPU-minutes."]}}